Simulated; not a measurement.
{"formula": "Sr2Cu4AlGe3", "space_group": "P-4m2", "property": "plasma frequency and Fermi velocity", "method": {"name": "r²SCAN", "program": "The DFT code and BoltzTraP2 26.3.1", "known_error": "In our tests on 28 metals, its plasma frequencies missed the measured ones by 13% in the median and were mostly too high, most of all in the magnets Fe and FeSn, at 1.7 and 2.6 times the measured."}, "notes": ["BoltzTraP2 interpolated the bands from 276 irreducible k-points. The sums over the Fermi surface are at 300 K, without spin–orbit coupling. The plasma frequency is Drude's, unscreened. All electrons are taken to have one mean free path λ, which isn't calculated. Correlations that make electrons heavier are left out."], "values": {"plasma_frequency_eV": 5.27, "rms_fermi_velocity_1e5_m_per_s": 7.02, "resistivity_times_mean_free_path_1e-16_ohm_m2": 12.9, "lowest_plasma_frequency_eV": 4.52, "highest_plasma_frequency_eV": 5.6, "resistivity_times_mean_free_path_along_best_axis_1e-16_ohm_m2": 11.3, "resistivity_times_mean_free_path_along_worst_axis_1e-16_ohm_m2": 17.9}, "structure": {"cell": {"a": 4.21, "c": 10.361}, "sites": [["Sr", "2g", 0, 0.5, 0.2425], ["Cu", "1a", 0, 0, 0], ["Cu", "1b", 0.5, 0.5, 0], ["Cu", "2g", 0, 0.5, 0.6327], ["Al", "1c", 0.5, 0.5, 0.5], ["Ge", "1d", 0, 0, 0.5], ["Ge", "2g", 0, 0.5, 0.8748]], "relaxed_in": "r²SCAN", "starting_structure": "a calculated one from the Alexandria database"}, "ground_state": {"method": "r²SCAN", "program": "dft", "energy_above_hull_meV_per_atom": 88, "magnetic_order": "none"}, "notes_on_the_results": {"notes": ["The plasma frequency is 5.60 eV in the ab plane and 4.52 along c, with a root mean square of 5.27. On their own k-mesh, these sums have 0.40 states per eV and atom at the Fermi level.", "The resistivity times λ is 11.3 × 10⁻¹⁶ Ω m² in the ab plane and 17.9 along c, with a harmonic mean of 12.9."]}, "run_times": {"this_property": ["r²SCAN single point with band energies (10 atoms, 256 k-points, bands at 50 k-points): 30 s on 4 vCPUs (AMD EPYC).", "r²SCAN single point with band energies, 4 runs (10 atoms, 256 k-points): from 13 s (bands at 126 k-points) to 36 s (bands at 320 k-points) on 16 vCPUs, summing to 1.8 min.", "BoltzTraP2, band interpolation and Boltzmann transport, 3 runs (10 atoms, 6 bands): from 4 s (50 irreducible k-points) to 7 s (126 irreducible k-points) on 4 vCPUs (AMD EPYC), summing to 17 s.", "Together these used 31 vCPU-minutes."]}}